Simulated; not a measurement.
{"film": "hydrogenated amorphous carbon (a-C:H) with 36% H", "guest": "Zn", "charge": "0", "method": "Plane-wave PAW DFT in our DFT code, at Γ, in fixed periodic cells with one added atom of the guest. Many starts were proposed by a learned potential, and r²SCAN found every structure here, with a cutoff of 330 eV, coarse grids and a held total spin. Energies are single points at those structures, with a free spin and the program's search for lower electronic states, in r²SCAN, r²SCAN+rVV10 and PBEsol at 570 eV, and in HSE06 and DD-PBE0 at 510 eV. (The cutoffs are smooth, and the program's warnings quote their upper ends, 10% higher.) Another method may prefer another site, spin or path than r²SCAN's. DD-PBE0 is PBE0 with 1/ε∞ of exact exchange, here 0.27. A full shell with a wide gap was tested for a magnetic state only in r²SCAN. There is no spin–orbit coupling, and no thermal or zero-point term. A cell's highest filled and lowest empty Kohn–Sham levels are given where they lie at the guest, shifted for its images, which can put them outside the gap.", "cells": "The film is modelled by 5 periodic cells, with no surface, which were chosen from 12 for a low energy and a wide gap. Each was built from chosen groups, with no dangling bond, by Wooten, Winer and Weaire's bond switching on our own rough springs, at a chosen 1.75 g/cm³, so its chemistry is assumed, and a deposited film has more defects. The learned potential PET-MAD-S 1.6 then relaxed each, with or without a brief anneal, and kept whichever of 20 or more local disturbances lowered it, and r²SCAN+rVV10 relaxed it to zero stress. This record uses 2 of them.", "check_against_measurements": "This film and charge haven't been checked. In the method's main check, which it missed, singly charged ions' barriers in SiO₂ and As₂Se₃ were about a quarter too low. Six looser comparisons were from 56% too low to 31% too high, and four disputed or doubtful measurements were missed by factors of 2 to 9.", "known_errors": "Cells' barriers scatter by a median 21% of their mean. A missed chain leaves a barrier too high, and a missed site too low. Searched twice as hard from another seed, 11 barriers under 2.8 eV moved by a mean of 7% (37% at worst). Higher ones are usually too high: 11 moved by a mean of 12% (39% at worst), mostly downwards. The RPA, at r²SCAN's structures, differed from 113 full shells' barriers by a mean of 4%, and VASP's r²SCAN from 14 barriers by 1%. In cells four times as large, 9 barriers at charge +1 moved by a mean of 1.4%, and 3 other saddles weren't found again. Real films have rarer and deeper traps, and other defects, than a few small cells do.", "film_alone": {"atoms_in_a_cell": {"C": 96, "H": 54}, "density_g_per_cm3": 1.75, "r²SCAN_permittivity_at_Γ_as_a_median_of_three_cells": {"static": 3.82, "optical": 3.73}, "gap_at_Γ_eV": {"r²SCAN": 2.42, "r²SCAN+rVV10": 2.41, "PBEsol": 2.22, "HSE06": 3.15, "DD-PBE0": 4.03}}, "definitions": "A cell's barrier is the highest top on the lowest chain of hops found that takes the guest from its lowest site to a site at least 10 Å away, and counts from the lowest site. The search, in r²SCAN, pulled the guest from the low sites in many directions, ran elastic bands between some of them, converged the saddles that mattered, and relaxed to both sides of each. The other methods were run only at the first site and r²SCAN's one or two highest tops, so they can miss their own highest. It's that atom's own barrier, with no field and no other defect. The charge is the whole cell's, and the barrier has no correction for its images. The film's strain energy is that of its atoms as they stand, with the guest taken away, over the untouched film. Its lasting change compares the last site with the first, each emptied and relaxed. Two of the film's atoms count as bonded up to 0.33 Å over their covalent radii's sum, unless both are Si, Ge, B or P and they share two or more N, O or C neighbours. A bond is listed as broken or made only if their distance also changes by over 0.5 Å, and a metal's contacts with metals, Si or Ge aren't listed.", "this_charge's_mean_energy_over_the_stablest_at_mid-gap_eV": {"r²SCAN": 0.0, "HSE06": 0.0}, "methods_spread_percent_of_r²SCAN's": 19, "methods_agree_on_the_cells'_order": true, "by_cell": {"cell 1": {"search": "11 paths that a learned potential proposed, 318 pulls (6 of them drawing together atoms of the film that had lost a bond) and 22 bands met 83 sites and 36 converged saddles, in 13,358 force calls, of which the last 3,622 gained little or nothing.", "r²SCAN": {"lowest_site": {"film's_bonds_changed": {"broken": {"C–H": 1}}, "neighbours_Å": "H 1.52, C 1.97", "guest's_Bader_charge_e": 0.77, "cell's_moment_μB": 0, "film's_strain_energy_eV": 3.14}, "highest_top": {"distance_from_the_lowest_site_Å": 8.2, "film's_bonds_changed_since_then": {"broken": {"C–H": 1}, "made": {"C–H": 1}}, "neighbours_Å": "H 1.50, H 2.03, C 2.04, H 2.13, C 2.20", "guest's_Bader_charge_e": 0.88, "cell's_moment_μB": 0, "film's_strain_energy_eV": 2.83, "atoms_within_3.6_Å_of_the_guest_xyz": "H -0.71 -0.66 1.15; H -1.39 0.81 -1.23; C 0.85 1.86 -0.04; H 1.32 -0.35 1.64; C 1.09 1.35 -1.36; H -2.23 -0.58 -0.28; H 0.06 -2.29 0.62; C -0.40 2.38 0.56; C 2.24 0.21 1.46; C 1.94 1.69 1.04; C 2.17 0.52 -1.66; C -1.89 1.80 -1.35; H -2.08 0.59 2.02; C -1.68 2.48 0.06; C -2.57 -1.58 -0.47; C 3.08 -0.46 0.37; C -0.56 -3.10 0.25; C -0.08 2.51 1.99; C 0.39 1.90 -2.58; C -1.95 -2.72 -0.13; H 0.59 -2.99 -1.55; H 2.26 0.22 -2.70; C 3.44 0.37 -0.84; H 0.50 1.14 -3.36"}, "hops": [{"top_eV": 2.01, "neighbours_at_the_top_Å": "H 1.72, C 2.24", "next_site_eV": 0.91, "neighbours_there_Å": "none (the nearest is H at 2.31)", "guest_moves_Å": 4.1, "film's_largest_move_Å": 3.3, "lesser_sites_passed": 1}, {"top_eV": 1.54, "neighbours_at_the_top_Å": "none (the nearest is H at 2.24)", "next_site_eV": 1.2, "neighbours_there_Å": "none (the nearest is H at 2.16)", "guest_moves_Å": 4.1, "film's_largest_move_Å": 0.2}, {"top_eV": 1.46, "top_is": "the highest point of a pull or a band, as no saddle converged", "neighbours_at_the_top_Å": "H 2.04, C 2.25", "next_site_eV": 0.6, "neighbours_there_Å": "H 1.51, C 1.95", "guest_moves_Å": 1.9, "film's_largest_move_Å": 3.6, "lesser_sites_passed": 1}, {"top_eV": 2.09, "neighbours_at_the_top_Å": "H 1.50, H 2.03, C 2.04, H 2.13, C 2.20", "next_site_eV": 1.51, "neighbours_there_Å": "H 1.51, H 1.98, C 2.08, C 2.26", "guest_moves_Å": 3.7, "film's_largest_move_Å": 5.1}, {"top_eV": 1.98, "neighbours_at_the_top_Å": "H 1.51, H 1.90, C 2.19, C 2.28", "next_site_eV": 1.73, "neighbours_there_Å": "H 1.52, H 2.07, C 2.17, C 2.27", "guest_moves_Å": 2.0, "film's_largest_move_Å": 0.9}], "film's_bonds_changed_at_the_end": {"broken": {"C–H": 1}, "made": {"C–H": 1}}, "lasting_change_in_the_film_eV": 1.77}}, "cell 2": {"search": "4 paths that a learned potential proposed, 222 pulls (4 of them drawing together atoms of the film that had lost a bond) and 23 bands met 54 sites and 16 converged saddles, in 8,137 force calls, of which the last 3,681 gained little or nothing.", "r²SCAN": {"lowest_site": {"film's_bonds_changed": {"broken": {"C–H": 1}}, "neighbours_Å": "H 1.51, C 1.98", "guest's_Bader_charge_e": 0.76, "cell's_moment_μB": 0, "film's_strain_energy_eV": 3.35, "atoms_within_3.6_Å_of_the_guest_xyz": "H 1.28 0.71 0.34; C -1.77 -0.83 -0.29; C -2.20 -0.36 1.09; H -1.71 -1.90 -0.35; H 0.89 -1.38 2.19; H 1.29 -0.65 -2.34; C -1.50 -0.90 2.23; C -2.33 -0.28 -1.61; C -1.81 1.07 -1.96; H -0.17 -1.70 -2.61; H 1.91 1.58 -1.91; H 3.11 -0.87 0.26; C -0.91 1.33 -2.90; H -0.21 3.23 1.01; C -3.00 0.75 1.40; C -1.20 0.00 3.20; C 1.27 -0.02 -3.24; H 0.52 -3.33 1.03"}, "highest_top": {"distance_from_the_lowest_site_Å": 9.7, "film's_bonds_changed_since_then": {"made": {"C–H": 1}}, "neighbours_Å": "H 2.02, H 2.03, H 2.11, H 2.13", "guest's_Bader_charge_e": 0.17, "cell's_moment_μB": 0, "highest_filled_level": {"over_the_film's_valence_edge_eV": 0.03, "share_on_the_guest": 0.37}, "film's_strain_energy_eV": 0.26, "atoms_within_3.6_Å_of_the_guest_xyz": "H 1.24 -1.54 0.42; H -1.11 0.75 1.53; H 0.70 1.93 -0.50; H -0.29 -1.62 -1.35; H -0.01 0.49 -2.26; H -1.57 1.72 -0.45; H -0.13 -0.22 2.61; C -0.84 0.60 2.58; C 0.24 2.43 -1.37; C 1.22 -2.52 -0.08; C 0.29 -2.55 -1.25; H -0.58 -2.12 1.91; C 0.43 1.43 -2.62; C -1.23 2.63 -0.97; H 0.65 2.12 2.35; H 1.34 -1.08 -2.81; H -1.93 0.84 -2.75; H 0.83 -2.66 -2.18; C -0.17 1.89 3.03"}, "hops": [{"top_eV": 0.86, "neighbours_at_the_top_Å": "H 1.50, C 2.10, C 2.26, C 2.42", "next_site_eV": 0.46, "neighbours_there_Å": "H 1.51, C 1.99", "guest_moves_Å": 3.3, "film's_largest_move_Å": 2.5}, {"top_eV": 1.7, "neighbours_at_the_top_Å": "H 1.63, C 2.54", "next_site_eV": 0.21, "neighbours_there_Å": "none (the nearest is H at 2.72)", "guest_moves_Å": 2.0, "film's_largest_move_Å": 2.6, "lesser_sites_passed": 1}, {"top_eV": 1.35, "neighbours_at_the_top_Å": "H 2.00, H 2.00, H 2.06", "next_site_eV": 0.86, "neighbours_there_Å": "none (the nearest is H at 2.18)", "guest_moves_Å": 9.7, "film's_largest_move_Å": 0.5, "lesser_sites_passed": 2}, {"neighbours_at_the_top_Å": "H 2.02, H 2.03, H 2.11, H 2.13", "next_site_eV": 0.77, "neighbours_there_Å": "none (the nearest is H at 2.24)", "guest_moves_Å": 5.9, "film's_largest_move_Å": 0.5, "lesser_sites_passed": 1}], "film's_bonds_changed_at_the_end": {"made": {"C–H": 1}}, "lasting_change_in_the_film_eV": 0.69}}}, "doubts": ["Some of these results are doubtful; see the notes after them."], "notes_on_the_results": {"doubts": ["In cell 1 the guest leaves the film damaged, so a lower way probably exists, which may be a collective one.", "In cell 2 the guest leaves the film damaged, so a lower way probably exists, which may be a collective one."]}, "run_times": ["further relaxations at one charge, in r²SCAN at the searches' cutoff, in our DFT code, 2 runs (151 atoms): 1,057 to 1,095 s each on 8 vCPUs (AMD EPYC).", "a stretch of the search for hops, in r²SCAN at the searches' cutoff, in our DFT code, 4 runs (151 atoms): 3,654 to 6,370 s each on 16 vCPUs (AMD EPYC, AMD EPYC 9755, Intel Xeon, Intel Xeon 6975P-C).", "searches for saddles and their ends with a learned potential, and not DFT, 4 runs (151 atoms): 302 to 493 s each on one shared H100.", "saddles from proposed paths, in r²SCAN at the searches' cutoff, in our DFT code, 2 runs (151 atoms): 1,072 to 4,938 s each on 8 vCPUs (AMD EPYC).", "bands that could complete a lower chain, in r²SCAN at the searches' cutoff, in our DFT code (151 atoms): 25 s on one H100.", "a stretch of the search for hops, in r²SCAN at the searches' cutoff, in our DFT code (151 atoms): 363 s on one H100.", "single points in r²SCAN, with the search for lower states, in our DFT code, 8 runs (150 to 151 atoms): 202 to 2,067 s each on 8 vCPUs (AMD EPYC, AMD EPYC 9755, Intel Xeon).", "single points in r²SCAN, then r²SCAN+rVV10, then PBEsol, with the search for lower states, in our DFT code, 6 runs (151 atoms): 105 to 394 s each on 8 vCPUs (AMD EPYC, AMD EPYC 9755, Intel Xeon).", "single points in HSE06, then DD-PBE0, with the search for lower states, in our DFT code, 6 runs (151 atoms): 13 to 44 s each on one H100.", "relaxations of the film with the guest taken out, in r²SCAN at the searches' cutoff, in our DFT code, 2 runs (150 atoms): 165 to 329 s each on 4 vCPUs (AMD EPYC, AMD EPYC 9755)."]}